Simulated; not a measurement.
{"formula": "BaLaAsO", "space_group": "Pmc2_1", "property": "spin–orbit splittings at the band edges", "method": {"name": "r²SCAN with spin–orbit coupling", "program": "dft", "known_error": "In our tests on 11 semiconductors with no atom heavier than tellurium, r²SCAN's split-off energies were typically 5% under the measured ones (in Carrier and Wei, arXiv:cond-mat/0403409), while its gaps are usually too narrow, and its spin splittings have had only one test against measurement (Sakano et al., arXiv:1205.3005)."}, "notes": ["The bands, and so the gap, were made self-consistent with spin–orbit coupling, with no atom moved."], "caution": "The crystal's structure or ground state is in some doubt; see the notes after the results.", "structure": {"cell": {"a": 4.553, "b": 7.284, "c": 7.125}, "sites": [["Ba", "2a", 0, 0.1362, 0], ["La", "2b", 0.5, 0.4733, 0.3065], ["As", "2a", 0, 0.314, 0.5569], ["O", "2b", 0.5, 0.2901, 0.0389]], "relaxed_in": "r²SCAN+rVV10", "starting_structure": "a calculated one from the Open Quantum Materials Database"}, "values": {"r²SCAN_gap_without_the_coupling_eV": 0.84, "r²SCAN_gap_with_the_coupling_eV": 0.83, "valence_top_at": "Γ", "conduction_bottom_at": "Γ", "valence_spin_splitting_meV": 0, "valence_spin_splitting_coefficient_α_eV_Å": 0.28, "conduction_spin_splitting_meV": 0, "conduction_spin_splitting_coefficient_α_eV_Å": 0.21}, "ground_state": {"method": "r²SCAN+rVV10", "program": "dft", "energy_above_hull_meV_per_atom": 129, "magnetic_order": "none"}, "notes_on_the_results": {"notes": ["Without the coupling, neither edge is a threefold level that lies clear of the other bands, so no split-off energy is given.", "Spins at the valence edge: the band's two branches lie within 1 meV of each other. Near Γ they part by 2αk, with a linear coefficient α of 0.28 eV Å along [1 0 0] and next to nothing across it. The spins keep mostly to one axis, along [0 1 0]. Their component along it makes up 100% of their squared length, with each direction of k weighted by its splitting squared. Rashba's pattern makes up 47% of the spins' squared length, with the same weights.", "Spins at the conduction edge: the band's two branches lie within 1 meV of each other. Near Γ they part by 2αk, with a linear coefficient α of 0.21 eV Å along [1 0 0] and next to nothing across it. The spins keep mostly to one axis, along [0 1 0]. Their component along it makes up 99% of their squared length, with each direction of k weighted by its splitting squared. Rashba's pattern makes up 43% of the spins' squared length, with the same weights.", "The remaining notes are on the crystal's structure and ground state.", "At its size, the gap in r²SCAN+rVV10 is typically 20 to 40% too narrow, by our tests, and can be under half the real one."]}, "run_times": {"this_property": ["r²SCAN single point, 2 runs (8 atoms): 11 s (48 k-points) and 17 s (160 k-points) on 4 vCPUs (AMD EPYC).", "r²SCAN single point with band energies (8 atoms, 90 k-points, bands at 120 k-points): 10 s on 16 vCPUs (AMD EPYC).", "r²SCAN single point with band energies (8 atoms, 90 k-points, bands at 4 k-points): 14 s on 4 vCPUs (AMD EPYC).", "r²SCAN+SOC single point with band energies (8 atoms, 60 k-points, with a search for the band edges over many further k-points): 44 s on 16 vCPUs (AMD EPYC).", "Together these used 17 vCPU-minutes."]}}